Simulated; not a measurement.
{"material": "P4mm BaTiO₃(110), distorted by relaxation, on Im-3m Ta(110)", "what": "A dielectric film's permittivity, and the inverse capacitance of its ideal interface, calculated in r²SCAN+rVV10", "check_against_measurements": "The interface capacitance from this method failed its check against measurements, so it is only an ideal, abrupt interface's and shouldn't be taken for a real device's. On six measured capacitors it did worse than guessing, being about 60 m²/F too low for two of amorphous Al₂O₃, for which sapphire stood in, and from 7 too low to 9 too high for the others. The permittivities were far better than guessing, but also missed the bars that were set beforehand: the static one through a few crystals with soft modes, and the electronic one narrowly.", "cell": {"method": "Both lattices are from r²SCAN+rVV10 in VASP, and the electrode is strained to fit the film. This is the pair's smallest fit, whose faces needn't be those that would grow. The learned potential PET-MAD, with D3's dispersion, relaxed 32 placings and chose the endings and how the two lie. r²SCAN+rVV10 in our DFT code then relaxed the stack to 0.01 eV/Å, within any symmetry that it nearly had, and with the electrode's last 3 Å held where that potential left it. The DFT runs have no spin. It wasn't searched for unstable modes, and nothing tests whether the two would react.", "film": {"bulk_lattice_lengths_A": [3.976, 3.976, 4.038], "atoms": 80, "thickness_between_outer_atoms_A": 22.5, "plane_at_the_interface_before_relaxing": "2 O"}, "electrode": {"bulk_lattice_lengths_A": [3.294, 3.294, 3.294], "atoms": 30, "thickness_between_outer_atoms_A": 9.4, "plane_at_the_interface_before_relaxing": "6 Ta", "strain_in_the_plane": "+0.1% and −1.4%"}, "shortest_distance_across": "2.08 Å, from the electrode's Ta to the film's O"}, "warnings": ["Some of these results are doubtful; see the notes after them."], "with_frozen_ions": {"method": "r²SCAN+rVV10, with electrons and then holes drawn in by a charged sheet over the film. The ions are frozen.", "program": "our DFT code", "no_value": "The gate changed the filling of the film's own levels by more than our limit, which is 2% of the added carriers, with both electrons and holes. That says nothing of a real stack's leakage, since this functional's gaps are too narrow and the levels may belong to the film's cut faces."}, "bulk_crystal": {"method": "The dielectric response of the film's bulk crystal in r²SCAN+rVV10, along the film's normal, at 0 K and in a fixed cell", "program": "our DFT code", "known_error": "Against measurements, the electronic value was 5% too high on average (41 crystals). The static one was a median of 5% off (43), but up to 60% too high where a mode is soft, and over three times too high in rutile.", "why_null": "The crystal has an unstable mode at 0 K, and so no static permittivity.", "pressure_at_this_lattice_GPa": 0.0, "static_permittivity": null, "electronic_permittivity": 5.81}, "structure": {"about": "As relaxed above. The first 80 atoms are the film's.", "cell_in_the_plane_A": [[0.0, 5.623], [-8.076, 0.0]], "symbols": "O Ba Ti O O O Ba Ti O O O Ba Ti O O O Ba Ti O O O Ba Ti O O O Ba Ti O O O Ba Ti O O O Ba Ti O O O Ba Ti O O O Ba Ti O O O Ba Ti O O O Ba Ti O O O Ba Ti O O O Ba Ti O O O Ba Ti O O O Ba Ti O O Ta Ta Ta Ta Ta Ta Ta Ta Ta Ta Ta Ta Ta Ta Ta Ta Ta Ta Ta Ta Ta Ta Ta Ta Ta Ta Ta Ta Ta Ta", "positions_A": "-2.08 4.10 39.06; -4.08 2.73 38.03; -2.04 5.31 37.81; -0.08 0.02 37.88; -2.10 1.46 36.58; -2.09 4.20 36.39; -4.06 5.51 35.06; -1.98 2.62 35.10; -0.11 2.73 35.10; -2.09 4.14 33.63; -2.09 1.32 33.72; -4.06 2.69 32.27; -1.99 -0.17 32.26; -0.11 -0.08 32.25; -2.09 1.34 30.84; -2.08 4.14 30.85; -4.08 -0.11 29.45; -2.01 2.68 29.48; -0.10 2.72 29.44; -2.08 4.14 28.00; -2.07 1.32 28.02; -4.09 2.72 26.66; -2.11 -0.11 26.69; -0.03 -0.08 26.61; -2.07 1.33 25.17; -2.07 4.13 25.17; -4.09 -0.09 23.86; -2.07 2.73 23.89; -0.05 2.73 23.79; -2.07 4.14 22.31; -2.07 1.30 22.32; -4.08 2.73 21.05; -2.07 -0.07 21.07; -0.08 5.53 20.90; -2.19 1.31 19.46; -2.17 4.11 19.41; -4.08 -0.10 18.22; -1.87 2.71 18.22; -0.05 2.74 18.24; -1.96 1.52 16.59; -6.12 4.10 39.06; -0.04 2.73 38.03; -6.08 5.31 37.81; -4.12 0.02 37.88; -6.13 1.46 36.58; -6.12 4.20 36.39; -8.10 5.51 35.06; -6.01 2.62 35.10; -4.15 2.73 35.10; -6.13 4.14 33.63; -6.12 1.32 33.72; -8.10 2.69 32.27; -6.03 -0.17 32.26; -4.15 -0.08 32.25; -6.13 1.34 30.84; -6.12 4.14 30.85; -8.11 -0.11 29.45; -6.04 2.68 29.48; -4.14 2.72 29.44; -6.12 4.14 28.00; -6.11 1.32 28.02; -8.13 2.72 26.65; -6.14 -0.10 26.69; -4.07 -0.08 26.62; -6.10 1.33 25.17; -6.10 4.13 25.17; -8.13 -0.09 23.85; -6.10 2.73 23.90; -4.09 2.73 23.77; -6.12 4.13 22.31; -6.12 1.30 22.33; -8.11 2.73 21.07; -6.06 -0.07 21.08; -4.11 5.53 20.98; -6.03 1.31 19.45; -6.03 4.10 19.37; -0.05 5.51 18.28; -6.13 2.68 18.19; -4.40 2.76 17.35; -6.51 1.18 16.58; -2.88 0.52 6.00; -1.54 5.21 8.22; -2.88 0.52 10.58; -1.53 5.19 12.89; -2.89 0.38 15.12; -0.19 1.46 6.00; -6.92 0.52 8.22; -0.19 1.47 10.56; -6.92 0.56 12.93; -0.16 1.53 15.31; -5.57 2.39 6.00; -4.23 1.46 8.22; -5.57 2.41 10.59; -4.23 1.47 12.92; -5.49 2.59 15.33; -2.88 3.33 6.00; -1.54 2.40 8.22; -2.88 3.32 10.58; -1.52 2.39 12.93; -2.81 3.23 15.40; -0.19 4.27 6.00; -6.92 3.33 8.22; -0.20 4.27 10.56; -6.90 3.37 12.89; -0.18 4.24 15.07; -5.57 5.20 6.00; -4.23 4.27 8.22; -5.57 5.22 10.58; -4.22 4.28 12.97; -5.64 5.39 15.20"}, "notes_on_the_results": {"warnings": ["In the film's middle, bonds have changed by 0.08 Å rms and the spacing by +0.2%. So it is no longer quite the named crystal."]}, "run_times": ["structure search with the learned potential PET-MAD and D3 (110 atoms): 216 s on 16 vCPUs (Intel Xeon).", "r²SCAN+rVV10 relaxation of the stack in our DFT code (110 atoms): 756 s on 16 vCPUs (AMD EPYC).", "r²SCAN+rVV10 gating of the stack with frozen ions in our DFT code, 2 runs (110 atoms): 750 to 835 s each on 16 vCPUs (AMD EPYC).", "r²SCAN+rVV10 dielectric response of the bulk crystal in our DFT code (5 atoms): 34 s on 16 vCPUs (AMD EPYC)."]}